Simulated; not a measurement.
{"formula": "Li2HfZrO2N2", "space_group": "P4/mmm", "property": "effective masses", "method": {"name": "r²SCAN without spin–orbit coupling or phonons, as the bare bands' conductivity masses, averaged over each edge's carriers at 300 K", "program": "The DFT code and BoltzTraP2 26.3.1"}, "notes": ["A carrier's mass is the harmonic mean over directions.", "The distance to the next band is the least at one k-point, among the states within 0.1 eV of the edge.", "The remaining notes are on the crystal's structure and ground state.", "The ground state's two gaps alone don't show whether spin–orbit coupling has inverted the bands."], "caution": "Some of these results are doubtful; see the notes after them.", "values": {"electron_mass_mₑ": 0.085, "electron_masses_by_direction_mₑ": {"in the ab plane": 0.057, "along c": 13}, "electron_density_of_states_mass_mₑ": 0.27, "effective_density_of_conduction_states_at_300_K_per_cm3": 3.6e+18, "conduction_bottom_at": "Γ", "distance_to_the_next_conduction_band_eV": 1.88, "hole_mass_mₑ": 0.33, "hole_masses_by_direction_mₑ": {"in the ab plane": 0.25, "along c": 0.93}, "hole_density_of_states_mass_mₑ": 0.93, "effective_density_of_valence_states_at_300_K_per_cm3": 2.2e+19, "valence_top_at": "Γ", "distance_to_the_next_valence_band_eV": 0.0}, "structure": {"cell": {"a": 4.45, "c": 4.198}, "sites": [["Li", "2e", 0, 0.5, 0.5], ["Hf", "1a", 0, 0, 0], ["Zr", "1c", 0.5, 0.5, 0], ["O", "1b", 0, 0, 0.5], ["O", "1d", 0.5, 0.5, 0.5], ["N", "2f", 0, 0.5, 0]], "relaxed_in": "r²SCAN", "starting_structure": "a calculated one from the Open Quantum Materials Database"}, "ground_state": {"method": "r²SCAN", "program": "dft", "energy_above_hull_meV_per_atom": 43, "magnetic_order": "none"}, "notes_on_the_results": {"notes": ["Two bands meet at the valence top, to within 5 meV.", "The gap of these bands, 0.14 eV, is well under HSE06's with spin–orbit coupling, 0.58, so a light band's mass is probably too light.", "The remaining notes are on the crystal's structure and ground state.", "In r²SCAN, a gap as narrow as this crystal's is often half the real one, or less."], "on_the_method": {"known_error": "These bands' gap is far from HSE06's, which our tests don't cover, and a light band's mass can then be off by a factor of two or more."}}, "run_times": {"this_property": ["r²SCAN single point with band energies, 7 runs (8 atoms, 250 k-points): from 11 s to 40 s (both of those: bands at 320 k-points) on 4 vCPUs (Intel Xeon), summing to 2.5 min.", "BoltzTraP2, band interpolation and Boltzmann transport (8 atoms, 4 bands, 695 irreducible k-points): 30 s on 4 vCPUs (AMD EPYC).", "Together these used 12 vCPU-minutes."]}}